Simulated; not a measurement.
{"formula": "Na2U2HfSe6", "space_group": "C2/m", "property": "magnetic ground state among collinear orders", "method": {"name": "r²SCAN+rVV10", "program": "dft", "known_error": "On compounds of Ce, Yb and the actinides in our tests, it told rightly whether a magnet has a net moment or is an antiferromagnet in 29 of 41, and gave moments to 30 of 43 that have no magnetic order. Its competing phases and elements may have used any of our builds. Put on one zero, their energies agreed within 0.13 meV per atom in nine of ten, but about one magnetic run in fifty ended in another state."}, "notes": ["The moments are spins alone, and a site's is that within a sphere whose radius is about 0.4 of its atom's shortest bond.", "The values with spin–orbit coupling rest on a further run, with no atom moved and the spins started along c. All the others leave it out. A small change in an actinide's spin doesn't show that the coupling matters little.", "The polarisation is averaged over about 0.1 eV.", "A partly filled 5f shell has several states in r²SCAN, and a calculation can end in one that is up to 0.1 eV per atom above the lowest, with another gap and another ranking of the magnetic orders.", "The moments on uranium are the spins alone, without the orbital moment, which opposes the spin and is usually as large or larger. The real moments on uranium, and their order, may be quite different, or they may vanish.", "r²SCAN+rVV10 can give a metal moments that are too large, or that the real one lacks, and can choose the wrong order."], "caution": "Some of these results are doubtful; see the notes after them.", "values": {"magnetic_order": "ferromagnetic", "kind_of_order_is_decided_in_this_method": false, "net_moment_μB_per_formula_unit": 6.0, "magnetisation_T": 0.23, "site_moments_μB": {"U": 2.56, "Hf": 0.14}, "spin_polarisation_at_fermi_level_percent": 100, "whole_band_gap_of_the_insulating_spin_eV": 2.32, "with_spin_orbit": {"sizes_of_spin_moments_μB": {"U": 2.41, "Hf": 0.16}, "net_spin_moment_μB_per_formula_unit": 5.77}, "without_it_on_the_same_k_points": {"sizes_of_spin_moments_μB": {"U": 2.56, "Hf": 0.14}, "net_spin_moment_μB_per_formula_unit": 6.0}, "list_of_orders_from_another_structure_or_filling": [{"order": "spins opposed in none of the U–U pairs at 4.03 Å, half at 4.11 Å and 3/4 at 7.26 Å", "energy_meV_per_magnetic_atom": -19.9}, {"order": "spins opposed in none of the U–U pairs at 4.03 Å, half at 4.11 Å and 1/4 at 7.26 Å", "energy_meV_per_magnetic_atom": -19.6}, {"order": "spins opposed in all of the U–U pairs at 4.03 Å, half at 4.11 Å and 1/4 at 7.26 Å", "energy_meV_per_magnetic_atom": -6.5}, {"order": "spins opposed in all of the U–U pairs at 4.03 Å, half at 4.11 Å and 3/4 at 7.26 Å", "energy_meV_per_magnetic_atom": -6.5}, {"order": "parallel spins", "energy_meV_per_magnetic_atom": 0}]}, "structure": {"cell": {"a": 7.128, "b": 12.153, "c": 7.273, "beta": 109.17}, "sites": [["Na", "4g", 0, 0.172, 0], ["U", "4h", 0, 0.3347, 0.5], ["Hf", "2c", 0, 0, 0.5], ["Se", "4i", 0.2286, 0, 0.2689], ["Se", "8j", 0.2342, 0.1557, 0.7317]], "relaxed_in": "r²SCAN+rVV10", "starting_structure": "a calculated one from the Alexandria database"}, "ground_state": {"method": "r²SCAN+rVV10", "program": "dft", "energy_above_hull_meV_per_atom": 50}, "notes_on_the_results": {"notes": ["By their coarse meshes of k-points, the list's energies can be several meV off.", "The runs in the list of orders had another structure, spin state or filling of the orbitals than the ground state, so their energies don't measure the coupling of its spins.", "The magnetic order is undecided, since an order that lay near or below parallel spins in rougher runs has no final run on this structure. The values are for the lowest that has one.", "This is the lowest state found from 13 collinear starts. The list's distances and energies, per U, are from rougher runs with fewer k-points, on the structure to which parallel spins first relaxed. With the two compared states relaxed and with the full k-points, the best other state lies 16.4 meV per U higher. The list leaves out further states, from +1.7 up.", "Parallel spins gain 38 meV per U by a distortion that changes the crystal's symmetry, to which an opposed order led. Much of that gain may come from another filling of the f orbitals, and not from the atoms' moves.", "Another order, which lay 6.5 meV per U below parallel spins in the rougher runs, has no final run on this state's structure. So their lead may be smaller.", "It is a half-metal, with its gap in the minority spin. r²SCAN puts the filled 5f levels of uranium too high and the empty ones too low, which can close a gap, and then makes its magnetic order and spin polarisation unreliable.", "The ground state's bands, in r²SCAN+rVV10, touch or overlap only slightly, and that functional can close a real gap.", "Spin–orbit coupling takes the ground state's density of states at the Fermi level from 0.08 to 0.10 per eV per atom."]}}